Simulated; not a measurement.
{"formula": "BaNpTaO6", "space_group": "P-31c", "property": "effective masses", "method": {"name": "r²SCAN without spin–orbit coupling or phonons, as the bare bands' conductivity masses, averaged over each edge's carriers at 300 K", "program": "The DFT code and BoltzTraP2 26.3.1"}, "notes": ["A carrier's mass is the harmonic mean over directions.", "The distance to the next band is the least at one k-point, among the states within 0.1 eV of the edge.", "A density-of-states mass is that of one band with both spins which would hold as many carriers.", "The moments are held in their order, which a real crystal may have lost at 300 K. Another order, even of nearly the same energy, can halve or double a heavy mass.", "Values are capped at 50 mₑ. A heavier mass is only rough, and the interpolation's noise can make it far too light.", "In reality an actinide's 5f bands are much changed by spin–orbit coupling and by correlation, which are left out, so the figures for any edge that is made of them are only a rough guide.", "The remaining notes are on the crystal's structure and ground state.", "A partly filled 5f shell has several states in r²SCAN, and a calculation can end in one that is up to 0.1 eV per atom above the lowest, with another gap and another ranking of the magnetic orders.", "The ground state's moments on neptunium are the spins alone, without the orbital moments that spin–orbit coupling brings. The real moments on neptunium, and their order, may be quite different, or they may vanish.", "r²SCAN puts the filled 5f levels of neptunium too high and the empty ones too low, so the real gap may be much wider than r²SCAN's, as it was by 1.5 to 2 eV in our tests of three dioxides.", "The ground state's two gaps alone don't show whether spin–orbit coupling has inverted the bands.", "With spin–orbit coupling a gap in r²SCAN is usually too narrow, unless the bands are inverted, so it needn't be nearer the real one than the gap without.", "r²SCAN can choose the wrong magnetic order, or give one to a crystal that really has none."], "caution": "Some of these results are doubtful; see the notes after them.", "values": {"electron_mass_mₑ": 5.8, "electron_masses_by_direction_mₑ": {"in the ab plane": 3.9, "along c": "over 50"}, "electron_density_of_states_mass_mₑ": 11, "effective_density_of_conduction_states_at_300_K_per_cm3": 8.7e+20, "conduction_bottom_at": "M", "distance_to_the_next_conduction_band_of_its_spin_eV": 0.0, "distance_to_the_conduction_bottom_of_the_other_spin_eV": 0.6, "hole_mass_mₑ": 10, "hole_masses_by_direction_mₑ": {"in the ab plane": 7.0, "along c": "over 50"}, "hole_density_of_states_mass_mₑ": 4.9, "effective_density_of_valence_states_at_300_K_per_cm3": 2.8e+20, "valence_top_at": "Γ", "distance_to_the_next_valence_band_of_its_spin_eV": 0.0, "distance_to_the_valence_top_of_the_other_spin_eV": 1.94}, "structure": {"cell": {"a": 5.602, "c": 11.161}, "sites": [["Ba", "2b", 0, 0, 0], ["Np", "2c", "1/3", "2/3", 0.25], ["Ta", "2d", "2/3", "1/3", 0.25], ["O", "12i", 0.0187, 0.3935, 0.6504]], "relaxed_in": "r²SCAN", "starting_structure": "a calculated one from the Alexandria database"}, "ground_state": {"method": "r²SCAN", "program": "dft", "energy_above_hull_meV_per_atom": 96, "magnetic_order": "ferromagnetic", "kind_of_order_is_decided_in_this_method": false}, "notes_on_the_results": {"notes": ["Spin–orbit coupling, which is left out, takes much of r²SCAN's gap, so the real masses may be far from these, and even several times lighter.", "Electrons, whose edge lies at M: 3.92 mₑ in the ab plane and 300 along c, with a harmonic mean of 5.84. Their density-of-states mass, that of one band with both spins which would hold as many carriers as all their valleys do, is 10.7 mₑ. At the edge's own wavevector, the next band of its spin lies 0.02 eV higher. Among the states within 0.1 eV of the edge, that vertical distance falls to zero. The other spin's edge lies about 0.60 eV higher.", "Holes, whose edge lies at Γ: 6.96 mₑ in the ab plane and 83 along c, with a harmonic mean of 10.0. Their density-of-states mass, that of one band with both spins which would hold as many carriers as all their valleys do, is 4.94 mₑ. At the edge's own wavevector, the next band of its spin lies 0.04 eV lower. Among the states within 0.1 eV of the edge, that vertical distance falls to zero. The other spin's edge lies about 1.94 eV lower.", "The gap of these bands, 0.87 eV, is well under HSE06's, 3.03, so their edges may be other states than the real ones, or have other shapes.", "The remaining notes are on the crystal's structure and ground state.", "The magnetic order is undecided, since the lowest states are too close to rank with confidence."], "on_the_method": {"known_error": "We have no test on magnets or on bands as narrow as its electrons' and holes', whose masses depend strongly on the functional, and whose real carriers often hop as small polarons."}}, "run_times": {"this_property": ["r²SCAN single point with band energies, 4 runs (18 atoms, 196 k-points, spin-polarised): from 45 s (bands at 35 k-points) to 1.8 min (bands at 320 k-points) on 16 vCPUs (Intel Xeon), summing to 5.0 min.", "BoltzTraP2, band interpolation and Boltzmann transport (18 atoms, 10 bands, 158 irreducible k-points): 4 s on 4 vCPUs (AMD EPYC).", "Together these used 81 vCPU-minutes."]}}